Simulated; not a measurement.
{"formula": "EuPtAs", "space_group": "I4_1md", "property": "Mössbauer parameters", "of": {"nucleus": "151Eu"}, "method": {"name": "r²SCAN", "program": "dft", "known_error": "In our tests its isomer shifts missed 26 measured ones by 1.3 mm/s on average, of a range of 14."}, "notes": ["The parameters are for atoms at rest. Velocities are for the γ ray of 21.54 keV. The coupling is eQVzz, for the ground level's tabulated quadrupole moment Q of +903 mb (Stone, IAEA, INDC(NDS)-0833, 2021).", "The isomer shift is against EuF₃, from the density at the nucleus by a straight line that is fitted to the measured shifts of 26 sites. It spreads the shifts of Eu(II) about half as widely again as they are measured. For Eu(III) it has held only in oxides and a fluoride. Beside Cl and Br, r²SCAN left that ion partly divalent, and its shift 4 mm/s too low. We haven't compared this nucleus's calculated couplings with measured ones.", "Spin–orbit coupling is left out, which can move the gradients at and beside Eu and Pt. In our tests it moved some heavy elements' by next to nothing, and Bi's in Bi₂Se₃ by over half.", "The gradients are those of the magnetic state, whose order, uneven filling of the orbitals or slight distortion can give a site a gradient or an asymmetry that the structure's symmetry forbids.", "In a metal, Eu that is really trivalent or of intermediate valence can come out too nearly divalent, with a shift that is several mm/s too low.", "A range runs over a site's atoms, which the magnetic state makes differ.", "The remaining notes are on the crystal's structure and ground state.", "r²SCAN can make the volume of a compound of divalent Eu 5% too small. It also binds trivalent Eu too weakly, by about 0.6 eV for each Eu atom beyond its usual error, in our test against measurement.", "r²SCAN puts europium's filled 4f states too high, which often closes a gap.", "r²SCAN can choose the wrong magnetic order in a metal."], "caution": "The crystal's structure or ground state is in some doubt; see the notes after the results.", "values": {"sites": {"Eu": {"isomer_shift_mm_per_s": -8.9, "quadrupole_coupling_mm_per_s": {"from": 1.26, "to": 1.43}, "Vzz_1e21_V_per_m2": {"from": 1.0, "to": 1.14}, "asymmetry": {"from": 0.47, "to": 0.61}, "Vzz_axis": "along c"}}}, "structure": {"cell": {"a": 4.215, "c": 14.988}, "sites": [["Eu", "4a", 0, 0, 0], ["Pt", "4a", 0, 0, 0.4166], ["As", "4a", 0, 0, 0.5817]], "relaxed_in": "r²SCAN", "starting_structure": "a calculated one from the Materials Project"}, "ground_state": {"method": "r²SCAN", "program": "dft", "energy_above_hull_meV_per_atom": 0, "magnetic_order": "antiferromagnetic", "kind_of_order_is_decided_in_this_method": false}, "notes_on_the_results": {"notes": ["No hyperfine field is given, since in our tests at Eu and Gd its contact part was 3 to 8 times the whole measured field.", "The remaining notes are on the crystal's structure and ground state.", "The magnetic order is undecided, since the lowest states are too close to rank with confidence.", "Spin–orbit coupling takes the ground state's density of states at the Fermi level from 0.73 to 1.20 per eV per atom. So large a change may come from a sharp peak, and is then unreliable."]}, "run_times": {"this_property": ["r²SCAN single point with electric field gradients, 2 runs (24 atoms, spin-polarised): 5.5 min (175 k-points) and 15 min (384 k-points) on 16 vCPUs (AMD EPYC)."]}}